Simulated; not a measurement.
{"property": "binding energies and charge levels of a defect pair", "host": "α-Al₂O₃", "formula": "Al2O3", "space_group": "R-3c", "defect": "La on a site of Al next to an interstitial Cu", "symbol": "La_Al–Cu_i", "method": "The defects' values and the gaps are calculated by DFT, and not measured. The main ones are the hybrid HSE06's, with PBE0's and r²SCAN's beside them where those were obtained. The program is the DFT code (and for some runs version 0.2.0), a plane-wave PAW code, at 420 eV, with one mean-value k-point in each supercell. In every functional the cell is held at r²SCAN's lattice, and the host's sites and the distances between them are r²SCAN's. At each charge r²SCAN relaxed many starts in the small cell (sites, bonds made or broken, spins and random moves), and the best of those in the main cell. HSE06 then relaxed the best few at the charges that might be stable, with further starts where a carrier might settle on one atom. PBE0, whose gap is wider, relaxed HSE06's lowest states again. Charged cells have Kumagai and Oba's correction (Phys. Rev. B 89, 195205), by our own code, with the static permittivity. Band edges are the perfect crystal's in the same functional, a hybrid's from a coarse mesh plus r²SCAN's change to a fine one, and they aren't shifted to the measured gap. As a check of the size, r²SCAN's lowest structures were relaxed again in the large cell. There is no spin–orbit coupling, dispersion term or vibrational energy. Each run's spin is collinear and fixed. Open shells with no net spin were tried only on dangling bonds in a covalent crystal, or where some moments had turned over by themselves. Holes on separate anions were mostly tried only with parallel spins, so their net spin is undecided.", "known_error": "Against 60 measured levels of pairs, most of them in Si and none a deep one in an oxide, this method's HSE06 missed by 0.09 eV on average and by at most 0.42, so close levels or spins may be in the wrong order, and 14 of the 60 came out metastable or at or beyond a band's edge. Against 18 measured binding energies HSE06 missed by 0.21 eV on average and by at most 0.74, nearly always binding too strongly. Other functionals' values weren't checked against measurements. Levels in wide-gap oxides and nitrides are probably less sure, since they move with the share of exact exchange. The large cell moved about 95% of r²SCAN's levels and bindings by 0.09 eV or less, though it tends to move a layered host's further. Searching 61 defects again, with three times the random moves, found a lower state in HSE06 for 5 of them, by 0.2 to 0.5 eV, and at 7 of 183 stable charges.", "definitions": "The two parts are nearest neighbours of their kinds of site, and an interstitial lies beside its partner or on an atom beside it. A binding energy is the separate parts' energy less the pair's, so it's positive where they attract. At a fixed charge the parts share it in the cheapest way that their counted states allow, which may leave a hole (h⁺) or an electron (e⁻) to the crystal. At a given Fermi level each has its own stable charge, and electrons come and go at that level. A neutral defect is the lowest of its neutral state and its charged ones with their carriers given to the crystal, at the band's edge or self-trapped. Each charge has the lowest sites, shape and spin that were found for it, so a level may join states on unlike sites. Levels are thermodynamic. Stable charges, structures and unlabelled values are HSE06's. A level at or just beyond an edge is of a localised state, and may lie inside the real gap, above all where HSE06's is too narrow. Another functional's values are for the same charges, from its own valence band, and may lie outside its own gap. They're left out where no such state was obtained in it, or its lowest isn't counted. A state isn't counted if a carrier has over 30% of its weight spread on the far half of the atoms, so shallow, hydrogen-like levels are missing, and such a donor or acceptor shows as charged across the gap. Nor is one in which the host breaks down at an extreme charge, by joining its anions with more holes than the parts bring or by further atoms leaving their sites, though most that have a milder charge's shape do count, as do most pairs with v_O at +2. Such states weren't searched in full. A state's energy is its cell's less the perfect cell's, with its electrons exchanged at the valence band's top and no reservoir for its atoms. Its nearest atoms are in Å from its middle. An atom's moment is the spin in its share of the cell, which can be a neighbour's dangling bond's. A small v is a vacancy.", "notes_with_values_in_HSE06_unless_they_name_another_method": ["Some of these results are doubtful; see the notes after them."], "band_gap_eV": {"HSE06": 8.11, "PBE0": 8.86, "r2SCAN": 7.14}, "binding_energies": {"at_fixed_charge": [{"reaction": "La_Al(+1) + Cu_i(+3) → La_Al–Cu_i(+4)", "binding_eV": {"HSE06": -0.37, "PBE0": -0.37, "r2SCAN": -0.46, "r2SCAN_in_the_large_cell": -0.44}}, {"reaction": "La_Al(0) + Cu_i(+3) → La_Al–Cu_i(+3)", "binding_eV": {"HSE06": 0.4, "PBE0": 0.39, "r2SCAN": 0.42, "r2SCAN_in_the_large_cell": 0.37}}, {"reaction": "La_Al(0) + Cu_i(+2) → La_Al–Cu_i(+2)", "binding_eV": {"HSE06": 0.24, "PBE0": 0.24, "r2SCAN": 0.26, "r2SCAN_in_the_large_cell": 0.3}}, {"reaction": "La_Al(0) + Cu_i(+1) → La_Al–Cu_i(+1)", "binding_eV": {"HSE06": 0.33, "PBE0": 0.33, "r2SCAN": 0.34, "r2SCAN_in_the_large_cell": 0.44}}, {"reaction": "La_Al(0) + Cu_i(-1) → La_Al–Cu_i(-1)", "binding_eV": {"HSE06": 0.75, "PBE0": 0.75, "r2SCAN": 0.84, "r2SCAN_in_the_large_cell": 0.9}}], "by_fermi_level_in_HSE06": [{"fermi_level": "the valence band's top", "reaction": "La_Al(+2) + Cu_i(+3) + e⁻ → La_Al–Cu_i(+4)", "binding_eV": {"HSE06": -0.73}}, {"fermi_level": "mid-gap", "reaction": "La_Al(0) + Cu_i(+1) → La_Al–Cu_i(+1)", "binding_eV": {"HSE06": 0.33}}, {"fermi_level": "the conduction band's bottom", "reaction": "La_Al(0) + Cu_i(-1) → La_Al–Cu_i(-1)", "binding_eV": {"HSE06": 0.75}}], "between_neutral_defects_in_HSE06": {"binding_eV": {"HSE06": 0.73}, "with_their_carriers_in_the_crystal": []}}, "stable_charges_in_HSE06": [4, 3, 2, 1, -1], "charge_transition_levels": [{"transition": "(+4/+3)", "above_valence_band_eV": {"HSE06": 0.01, "PBE0": 0.39, "r2SCAN": -0.58, "r2SCAN_in_the_large_cell": -0.52}, "below_conduction_band_in_HSE06_eV": 8.1}, {"transition": "(+3/+2)", "above_valence_band_eV": {"HSE06": 0.94, "PBE0": 1.31, "r2SCAN": 0.6, "r2SCAN_in_the_large_cell": 0.54}, "below_conduction_band_in_HSE06_eV": 7.17}, {"transition": "(+2/+1)", "above_valence_band_eV": {"HSE06": 2.69, "PBE0": 3.08, "r2SCAN": 1.96, "r2SCAN_in_the_large_cell": 1.92}, "below_conduction_band_in_HSE06_eV": 5.42}, {"transition": "(+1/-1)", "above_valence_band_eV": {"HSE06": 7.03, "PBE0": 7.41, "r2SCAN": 6.12, "r2SCAN_in_the_large_cell": 6.12}, "below_conduction_band_in_HSE06_eV": 1.08}], "levels_of_metastable_charges_between": [{"transition": "(+1/0)", "above_valence_band_eV": {"HSE06": 7.31, "r2SCAN": 6.32}, "below_conduction_band_in_HSE06_eV": 0.79}, {"transition": "(0/-1)", "above_valence_band_eV": {"HSE06": 6.74, "r2SCAN": 5.91}, "below_conduction_band_in_HSE06_eV": 1.37}], "parts_alone": {"La_Al": {"stable_charges_in_HSE06": [2, 1, 0], "charge_transition_levels": [{"transition": "(+2/+1)", "above_valence_band_eV": {"HSE06": 0.36, "PBE0": 0.74, "r2SCAN": -0.15, "r2SCAN_in_the_large_cell": -0.14}, "below_conduction_band_in_HSE06_eV": 7.74}, {"transition": "(+1/0)", "above_valence_band_eV": {"HSE06": 0.78, "PBE0": 1.16, "r2SCAN": 0.3, "r2SCAN_in_the_large_cell": 0.28}, "below_conduction_band_in_HSE06_eV": 7.33}]}, "Cu_i": {"stable_charges_in_HSE06": [3, 2, 1, -1], "charge_transition_levels": [{"transition": "(+3/+2)", "above_valence_band_eV": {"HSE06": 0.78, "PBE0": 1.16, "r2SCAN": 0.44, "r2SCAN_in_the_large_cell": 0.47}, "below_conduction_band_in_HSE06_eV": 7.33}, {"transition": "(+2/+1)", "above_valence_band_eV": {"HSE06": 2.78, "PBE0": 3.17, "r2SCAN": 2.05, "r2SCAN_in_the_large_cell": 2.06}, "below_conduction_band_in_HSE06_eV": 5.33}, {"transition": "(+1/-1)", "above_valence_band_eV": {"HSE06": 7.24, "PBE0": 7.62, "r2SCAN": 6.36, "r2SCAN_in_the_large_cell": 6.36}, "below_conduction_band_in_HSE06_eV": 0.87}], "levels_of_metastable_charges_between": [{"transition": "(+1/0)", "above_valence_band_eV": {"HSE06": 7.71, "PBE0": 8.1, "r2SCAN": 6.81, "r2SCAN_in_the_large_cell": 6.8}, "below_conduction_band_in_HSE06_eV": 0.4}, {"transition": "(0/-1)", "above_valence_band_eV": {"HSE06": 6.76, "PBE0": 7.14, "r2SCAN": 5.92, "r2SCAN_in_the_large_cell": 5.91}, "below_conduction_band_in_HSE06_eV": 1.34}]}}, "states": [{"method": "HSE06", "charge": 5, "stable_for_fermi_levels_eV": null, "net_spin_μB": 2, "structure": "One La lies 0.57 Å from a 6-fold site of Al, with 10 O at 2.16 to 2.98 Å. One Cu lies between the sites, with 6 O at 1.89 to 1.93 Å and 2 Al at 2.27 to 2.29 Å. Those two atoms are 4.13 Å apart. Its largest moments, in μB, are 1.01 on Cu, -0.60 on O, 0.55 on O, 0.34 on O, -0.29 on O and 0.18 on O. With opposed moments it may be a broken-symmetry stand-in, in which case the true spin state and the gaps to other spins may differ.", "energy_eV": {"HSE06": -12339.538}, "of_which_Kumagai_Oba_correction_eV": 5.443}, {"method": "HSE06", "charge": 4, "stable_for_fermi_levels_eV": [0.0, 0.01], "net_spin_μB": 1, "structure": "One La lies 0.58 Å from a 6-fold site of Al, with 11 O at 2.13 to 3.02 Å. One Cu lies between the sites, with 6 O at 1.88 to 1.93 Å and 2 Al at 2.27 to 2.29 Å. Those two atoms are 4.13 Å apart. Its largest moments, in μB, are 1.01 on Cu, -0.54 on O, -0.35 on O, 0.18 on O, 0.16 on O and 0.16 on O. With opposed moments it may be a broken-symmetry stand-in, in which case the true spin state and the gaps to other spins may differ.", "energy_eV": {"HSE06": -12339.962}, "of_which_Kumagai_Oba_correction_eV": 3.802, "nearest_atoms": ["La -1.22 0.74 1.49", "Cu 1.22 -0.74 -1.49", "O -0.32 -0.72 -0.42", "O 0.46 0.65 -2.56", "O 0.40 -2.09 -2.58", "O 2.07 0.60 -0.41", "O 2.81 -0.78 -2.58", "O 1.99 -2.14 -0.42", "O -2.26 -1.10 1.78", "O 0.88 0.49 1.91", "O -2.12 2.72 1.83", "Al 1.21 -0.73 -3.77", "Al 1.36 -0.82 0.79", "O -2.69 0.59 -0.46", "O -0.45 1.97 -0.48", "O -1.93 4.78 1.63"], "next_state_found": {"method": "HSE06", "higher_by_eV": {"HSE06": 0.0}, "net_spin_μB": 3, "structure": "One La lies 0.58 Å from a 6-fold site of Al, with 11 O at 2.13 to 3.02 Å. One Cu lies between the sites, with 6 O at 1.88 to 1.93 Å and 2 Al at 2.27 to 2.29 Å. Those two atoms are 4.13 Å apart. Its largest moments, in μB, are 1.01 on Cu, 0.54 on O, 0.35 on O, 0.19 on O, 0.16 on O and 0.16 on O."}}, {"method": "HSE06", "charge": 3, "stable_for_fermi_levels_eV": [0.01, 0.94], "net_spin_μB": 2, "structure": "One La lies 0.57 Å from a 6-fold site of Al, with 9 O at 2.12 to 2.89 Å. One Cu lies between the sites, with 6 O at 1.87 to 1.93 Å and 2 Al at 2.27 to 2.30 Å. Those two atoms are 4.09 Å apart. Its largest moments, in μB, are 1.01 on Cu, 0.19 on O, 0.17 on O, 0.16 on O, 0.15 on O and 0.14 on O.", "energy_eV": {"HSE06": -12339.952}, "of_which_Kumagai_Oba_correction_eV": 2.436, "nearest_atoms": ["La -1.20 0.70 1.50", "Cu 1.20 -0.70 -1.50", "O -0.34 -0.69 -0.44", "O 0.44 0.69 -2.57", "O 0.38 -2.05 -2.59", "O 2.05 0.64 -0.42", "O 2.78 -0.73 -2.59", "O 1.97 -2.09 -0.41", "O -2.16 2.57 1.79", "O -2.31 -1.10 1.79", "O 0.92 0.53 1.92", "Al 1.19 -0.69 -3.77", "Al 1.37 -0.78 0.79", "O -0.47 2.00 -0.48", "O -2.72 0.61 -0.46"], "next_state_found": {"method": "HSE06", "higher_by_eV": {"HSE06": 0.37}, "net_spin_μB": 2, "structure": "One La lies 0.58 Å from a 6-fold site of Al, with 10 O at 2.10 to 2.98 Å. One Cu lies between the sites, with 6 O at 1.88 to 1.94 Å and 2 Al at 2.28 to 2.32 Å. Those two atoms are 3.06 Å apart. Its largest moments, in μB, are 1.00 on Cu, 0.18 on O, 0.17 on O, 0.16 on O, 0.15 on O and 0.15 on O."}}, {"method": "HSE06", "charge": 2, "stable_for_fermi_levels_eV": [0.94, 2.69], "net_spin_μB": 1, "structure": "One La lies 0.54 Å from a 6-fold site of Al, with 9 O at 2.13 to 2.89 Å. One Cu lies between the sites, with 6 O at 1.86 to 2.05 Å and 2 Al at 2.23 to 2.26 Å. Those two atoms are 4.06 Å apart. Its largest moments, in μB, are 0.69 on Cu and 0.10 on O.", "energy_eV": {"HSE06": -12339.017}, "of_which_Kumagai_Oba_correction_eV": 1.342, "nearest_atoms": ["La -0.01 1.38 -1.49", "Cu 0.01 -1.38 1.49", "O 0.75 -0.03 0.45", "O -0.74 -2.78 2.55", "O 1.66 -1.33 2.62", "O -1.65 -1.48 0.35", "O -0.89 0.04 2.62", "O 0.90 -2.82 0.33", "O -1.14 3.16 -1.80", "O 2.11 1.46 -1.80", "O -0.93 -0.52 -1.92", "Al 0.01 -1.34 3.72", "Al -0.02 -1.58 -0.77", "O -1.51 1.42 0.47", "O 0.83 2.67 0.46"], "next_state_found": {"method": "HSE06", "higher_by_eV": {"HSE06": 0.19}, "net_spin_μB": 1, "structure": "One La lies 0.56 Å from a 6-fold site of Al, with 10 O at 2.11 to 3.01 Å. One Cu lies between the sites, with 6 O at 1.90 to 2.09 Å and 2 Al at 2.24 to 2.29 Å. Those two atoms are 3.01 Å apart. Its largest moments, in μB, are 0.70 on Cu."}}, {"method": "HSE06", "charge": 1, "stable_for_fermi_levels_eV": [2.69, 7.03], "net_spin_μB": 0, "structure": "One Cu lies between the sites, with 6 O at 2.02 to 2.11 Å and 2 Al at 2.18 to 2.26 Å. One La lies 0.67 Å from a 6-fold site of Al, with 9 O at 2.13 to 2.73 Å. Those two atoms are 5.12 Å apart.", "energy_eV": {"HSE06": -12336.331}, "of_which_Kumagai_Oba_correction_eV": 0.496, "nearest_atoms": ["Cu 0.00 0.00 2.56", "La 0.00 0.00 -2.56", "O -0.95 -1.46 1.55", "O -0.79 1.56 1.55", "O 1.74 -0.09 1.55", "O -1.68 0.08 3.84", "O 0.91 1.41 3.84", "O 0.77 -1.49 3.84", "O -1.15 1.79 -2.74", "O -0.98 -1.89 -2.74", "O 2.12 0.10 -2.74", "Al 0.00 0.00 0.38", "Al 0.00 0.00 4.82", "O -1.55 0.02 -0.55", "O 0.76 -1.36 -0.55", "O 0.80 1.33 -0.55"], "next_state_found": {"method": "HSE06", "higher_by_eV": {"HSE06": 0.17}, "net_spin_μB": 0, "structure": "One Cu lies between the sites, with 6 O at 1.99 to 2.20 Å and 2 Al at 2.19 to 2.23 Å. One La lies 0.54 Å from a 6-fold site of Al, with 10 O at 2.12 to 3.05 Å. Those two atoms are 2.84 Å apart."}}, {"method": "HSE06", "charge": 0, "stable_for_fermi_levels_eV": null, "net_spin_μB": 1, "structure": "One La lies 0.53 Å from a 6-fold site of Al, with 9 O at 2.16 to 2.95 Å and 1 Cu at 2.77 Å. One Cu lies between the sites, with 6 O at 1.95 to 2.53 Å and 4 Al at 2.17 to 2.52 Å. Those two atoms are 2.77 Å apart. Of the host's other atoms, these have drawn apart: Al–O from 1.86 to 2.65 Å. Its largest moments, in μB, are 0.27 on Cu, 0.20 on Al and 0.15 on O.", "energy_eV": {"HSE06": -12329.017}, "of_which_Kumagai_Oba_correction_eV": 0}, {"method": "HSE06", "charge": -1, "stable_for_fermi_levels_eV": [7.03, 8.11], "net_spin_μB": 0, "structure": "One O lies between the sites, with 4 Al at 1.81 to 1.98 Å and 2 O at 2.18 to 2.25 Å. One Cu lies between the sites, with 6 O at 2.00 to 2.58 Å and 4 Al at 2.21 to 2.33 Å. One La lies 0.52 Å from a 6-fold site of Al, with 9 O at 2.14 to 2.94 Å. A 4-fold site of O is empty, 1.22 Å from the O, 1.45 Å from the Cu and 3.06 Å from the La.", "energy_eV": {"HSE06": -12322.28}, "of_which_Kumagai_Oba_correction_eV": -0.207, "nearest_atoms": ["O -0.50 -1.31 -1.09", "Cu -0.70 0.11 0.94", "La 1.32 1.94 0.24", "Al -0.98 -2.14 0.45", "Al 1.34 -0.90 -1.43", "Al -0.95 -2.01 -2.82", "Al -1.18 0.55 -1.18", "O -1.90 -0.76 2.28", "O 0.66 0.68 2.37", "Al 1.36 -0.86 1.35", "O 2.31 0.08 -0.14", "O -0.80 2.15 -0.14", "O 2.46 3.75 -0.11", "O 0.84 -2.38 -2.43", "O -2.05 -0.49 -2.50", "Al -1.06 0.68 3.17", "O -2.79 0.51 -0.13", "O 0.44 0.68 -2.18", "O 2.88 2.06 2.17", "O 0.52 3.32 2.17", "O -2.76 -2.00 -0.08", "O -1.98 2.01 2.14", "O 2.02 -2.19 -0.07", "O -0.28 -3.70 -0.12"], "next_state_found": {"method": "HSE06", "higher_by_eV": {"HSE06": 0.11}, "net_spin_μB": 0, "structure": "One La lies 0.48 Å from a 6-fold site of Al, with 9 O at 2.17 to 3.05 Å and 1 Cu at 2.72 Å. One Cu lies between the sites, with 3 O at 1.99 to 2.05 Å and 4 Al at 2.16 to 2.42 Å. Those two atoms are 2.72 Å apart. Of the host's other atoms, these have drawn apart: Al–O from 1.86 to 2.87 Å."}}, {"method": "HSE06", "charge": -2, "stable_for_fermi_levels_eV": null, "net_spin_μB": 1, "structure": "One La lies 0.38 Å from a 6-fold site of Al, with 8 O at 2.18 to 3.06 Å and 1 Cu at 2.65 Å. One Cu lies between the sites, with 3 O at 1.98 to 2.45 Å and 4 Al at 2.15 to 2.50 Å. Those two atoms are 2.65 Å apart. Of the host's other atoms, these have drawn together: O–Al from 3.22 to 2.06 Å. Of the host's other atoms, these have drawn apart: Al–O from 1.86 to 2.80 Å and Al–O from 1.86 to 2.63 Å. Its largest moments, in μB, are 0.25 on Al, 0.19 on Cu, 0.13 on O and 0.10 on Al.", "energy_eV": {"HSE06": -12313.653}, "of_which_Kumagai_Oba_correction_eV": -0.034}, {"method": "HSE06", "charge": -3, "stable_for_fermi_levels_eV": null, "net_spin_μB": 0, "structure": "One Cu lies between the sites, with 3 O at 1.94 to 2.49 Å and 5 Al at 2.16 to 2.50 Å. One La lies 0.38 Å from a 6-fold site of Al, with 8 O at 2.15 to 3.06 Å. Those two atoms are 3.17 Å apart. Of the host's other atoms, these have drawn together: Al–O from 3.22 to 2.07 Å. Of the host's other atoms, these have drawn apart: Al–O from 1.86 to 3.10 Å and O–Al from 1.86 to 2.78 Å.", "energy_eV": {"HSE06": -12305.334}, "of_which_Kumagai_Oba_correction_eV": 0.325}], "search": {"charges_tried": [-3, -2, -1, 0, 1, 2, 3, 4, 5], "r2SCAN_relaxations_in_the_small_cell": 601, "r2SCAN_relaxations_in_the_main_cell": 61, "HSE06_relaxations": 35}, "host_crystal": {"lattice": "relaxed in r²SCAN", "primitive_cell_Å": ["-4.7587 0.0000 0.0000", "2.3794 -4.1212 0.0000", "-2.3794 1.3737 4.3315"], "atoms_Å": ["Al -4.7587 0.0000 1.9243", "Al 0.0000 -2.7474 2.4072", "Al -2.3794 -1.3737 0.2415", "Al -2.3794 -1.3737 4.0901", "O -3.3008 0.0000 3.2487", "O -1.4579 -2.7474 1.0829", "O -3.1083 -2.8586 3.2487", "O -1.6504 0.1112 1.0829", "O -0.7289 -1.2626 3.2487", "O -4.0298 -1.4849 1.0829"], "static_permittivity_in_r2SCAN_xx_yy_zz": [9.3, 9.3, 11.3], "supercells": {"small": {"atoms": 80, "nearest_image_Å": 9.5}, "main": {"atoms": 190, "nearest_image_Å": 12.7, "matrix": [[-2, -3, -1], [0, 2, -1], [3, 0, -1]], "k_point": [0.23, -0.23, -0.25]}, "large": {"atoms": 380, "nearest_image_Å": 16.1}}}, "notes_on_the_results": {"notes_with_values_in_HSE06_unless_they_name_another_method": ["La_Al–Cu_i(+4) has another spin within 0.1 eV, so its spin is undecided.", "La_Al–Cu_i(+4) has a charge correction of 3.8 eV, so its energy is less sure.", "La_Al–Cu_i(+4) fits a point charge poorly, so its correction may be off by 0.2 eV, by a rough estimate.", "La_Al–Cu_i(+2) was, in r²SCAN, 0.16 eV lower with its parts further apart, which isn't counted.", "La_Al–Cu_i(+2) was, in HSE06, 0.17 eV lower with its parts further apart, which isn't counted.", "La_Al–Cu_i(-1) has more of the host's atoms off their sites than at +1, so its further carriers may be held by the rearranged host as much as by the defect.", "La_Al–Cu_i(-3) has a state in which atoms of the host have left their sites to take the further electrons, which isn't counted. It would lie under the more positive charges for a Fermi level above 7.44 eV.", "La_Al–Cu_i(-2) has a state in which atoms of the host have left their sites to take the further electrons, which isn't counted. It would lie under the more positive charges for a Fermi level above 7.52 eV.", "Cu_i(-1) has more of the host's atoms off their sites than at +1, so its further carriers may be held by the rearranged host as much as by the defect.", "Cu_i(-3) has a state in which atoms of the host have left their sites to take the further electrons, which isn't counted. It would lie under the more positive charges for a Fermi level above 7.83 eV."]}, "run_times": ["search of many r²SCAN relaxations, four at a time, in the small cell, 12 runs (80 to 81 atoms): 471 to 1,650 s each on 16 vCPUs (AMD EPYC).", "r²SCAN relaxation, in the main cell, 62 runs: 32 to 351 s each on 8 vCPUs (AMD EPYC, Intel Xeon).", "HSE06 band edges, in the primitive cell (10 atoms): 9 s on 32 vCPUs (AMD EPYC).", "r²SCAN band edges, in the primitive cell, 2 runs (10 atoms): 8 to 29 s each on 32 vCPUs (AMD EPYC).", "HSE06 relaxation, in the main cell, 36 runs: 5 to 271 s each on one H100.", "r²SCAN relaxation, in the large cell: 32 s on 32 vCPUs (AMD EPYC).", "r²SCAN relaxation, in the large cell, 5 runs: 6 to 13 s each on one H100.", "PBE0 relaxation, in the main cell, 6 runs: 5 to 10 s each on one H100.", "PBE0 band edges, in the primitive cell (10 atoms): 10 s on 32 vCPUs (AMD EPYC)."]}